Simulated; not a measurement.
{"formula": "Hg3In2S6", "space_group": "R3", "property": "refractive index and optical absorption", "method": {"name": "r²SCAN+rVV10 by independent particles, moved to HSE06's gap, without excitons, local fields, phonons or spin–orbit coupling", "program": "dft", "known_error": "In our tests on 54 crystals with direct gaps over 1.2 eV, it missed the refractive index measured below the gap by 3% on average, while Abbe numbers were about a quarter too high, and absorption near the edge was often only half the measured."}, "notes": ["If p, d or f levels of Hg form a band edge, spin–orbit coupling mixes them, which can shrink the spread between polarisations.", "The onsets share the error of HSE06's gap. In our tests on 150 semiconductors to which it gave 1 to 4 eV, HSE06 missed the measured gap by 0.3 eV on average, and was up to about 1 eV too narrow in ionic ones.", "The remaining notes are on the crystal's structure and ground state.", "Without spin–orbit coupling, a narrow gap in r²SCAN+rVV10 of a compound of Sb, Te, Hg or Tl can be too wide as well as too narrow."], "values": {"refractive_index_at_long_wavelengths": 2.55, "electronic_permittivity": 6.5, "refractive_index_at_589_nm": 2.75, "refractive_index_at_589_nm_by_polarisation": {"across c": 2.69, "along c": 2.88}, "birefringence_at_long_wavelengths": 0.065, "birefringence_at_589_nm": 0.188, "abbe_number": null, "onset_of_direct_absorption_at_1_per_μm_eV": 1.54, "onset_above_band_gap_eV": 0.03, "onset_of_direct_absorption_at_10_per_μm_eV": 2.94, "direct_absorption_at_589_nm_per_μm": 6.0, "efficiency_of_an_ideal_solar_cell_0.5_μm_thick_by_direct_absorption_percent": 30.2}, "structure": {"cell": {"a": 7.04, "c": 19.76}, "sites": [["Hg", "9b", 0.0015, 0.2987, 0], ["In", "3a", 0, 0, 0.1669], ["In", "3a", 0, 0, 0.4985], ["S", "3a", 0, 0, 0.2916], ["S", "3a", 0, 0, 0.6238], ["S", "3a", 0, 0, 0.9342], ["S", "9b", 0.0013, 0.3271, 0.7939]], "relaxed_in": "r²SCAN+rVV10", "starting_structure": "a calculated one, made by putting other elements into a structure from the Materials Project or the Crystallography Open Database and relaxing it with the learned potential PET-OMat"}, "ground_state": {"method": "r²SCAN+rVV10", "program": "dft", "energy_above_hull_meV_per_atom": 66, "magnetic_order": "none"}, "notes_on_the_results": {"notes": ["Every transition is moved up by 0.59 eV, which makes the least direct gap 1.51 eV, as in HSE06. That is also its band gap.", "The transition across r²SCAN+rVV10's least direct gap, at Γ, is allowed: its Kane energy 2|p|²/m is 3.73 eV, as a mean over polarisations (5.6 across c and 0.00 along c). That is summed over the 2 transitions within about 0.03 eV of the lowest.", "Some polarisation reaches 1 per μm at 1.52 eV, and at 1.78 eV all of them do, a spread of 0.25 eV. By axis, it is first reached at 1.52 eV across c and 1.78 eV along c.", "Up to 9 eV, the mean ε₂, smoothed by 0.1 eV, has peaks of 7.8 at 4.7 eV and 7.7 at 7.2 eV.", "Light of 589 nm lies above the direct gap, so the index there is the real part of a complex one, which we haven't tested and which can change fast with the wavelength. The mean index doesn't rise from 656 nm to 486, where it is 2.79 and 2.73, so it has no Abbe number.", "Sunlight (AM1.5G) offers 28.8 mA/cm² above the band gap of 1.51 eV, of which a film 500 nm thick on a mirror, with no reflection at its front, absorbs 27.1. With only the radiative loss of a perfect absorber with that gap, a film's efficiency would be 30.2%."]}, "run_times": {"this_property": ["HSE06 single point (11 atoms, 4×4×4 k-mesh): 13 s on 16 vCPUs (AMD EPYC).", "r²SCAN+rVV10 single point with independent-particle optics (11 atoms, 5×5×5 k-mesh, 113 bands, k·p interpolation between the k-points): 1.7 min on 4 vCPUs (Intel Xeon).", "r²SCAN+rVV10 single point with independent-particle optics (11 atoms, 5×5×5 k-mesh, 1 k-point for the optics, 17 empty bands): 79 s on 4 vCPUs (Intel Xeon).", "Together these used 15 vCPU-minutes."]}}